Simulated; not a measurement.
{"material": "amorphous N₅₅Si₄₅ at 3.076 g/cm³", "nominal_atomic_percent": {"N": 55.0, "Si": 45.0}, "how_its_cells_were_made": "Learned potentials (NEPs) cooled 6 melts of about 100 atoms (starting temperature 4700 to 5300 K) at 8.7 to 37 K/ps, at the stated density. Of several coolings of each, the amorphous one of lowest energy was annealed by the learned potential PET-MAD. The amorphous ones were 6 from NEP89. VASP, in r²SCAN+rVV10 without spin, then relaxed each glass's atoms at 0 K. Springs hindered gas molecules from forming while it was hot. The density is an input. So fast a quench leaves far more dangling bonds than a real film has, and the composition may really crystallise or unmix.", "cell": "Number 6 of 6. One cell's values scatter about the glass's.", "atoms_in_the_cell": {"N": 56, "Si": 46}, "structure": {"method": "A learned potential's quench, last relaxed in r²SCAN+rVV10 by our DFT code.", "cubic_cell_side_angstrom": 10.388, "positions_angstrom": {"N": [[2.14, 6.17, 7.85], [3.88, 7.25, 10.0], [5.67, 9.19, 9.08], [5.86, 0.72, 0.8], [3.78, 2.63, 1.36], [5.96, 10.2, 3.39], [6.77, 3.1, 5.82], [8.16, 2.94, 8.57], [6.06, 9.73, 6.23], [9.1, 5.32, 0.26], [9.32, 3.93, 6.41], [8.31, 7.81, 1.7], [1.31, 3.9, 0.92], [8.17, 6.15, 5.11], [5.5, 1.75, 8.71], [0.16, 6.28, 5.71], [6.37, 7.16, 7.07], [2.85, 0.58, 7.59], [8.56, 1.19, 6.51], [8.8, 3.18, 2.07], [6.58, 5.76, 2.12], [3.3, 7.58, 2.45], [6.02, 4.54, 8.12], [9.73, 1.91, 0.07], [4.22, 2.93, 6.59], [6.81, 6.82, 9.82], [0.17, 2.97, 4.33], [8.69, 0.25, 2.46], [9.85, 8.31, 3.84], [1.48, 8.57, 6.29], [8.71, 8.93, 6.82], [6.46, 3.38, 0.38], [3.27, 0.02, 2.07], [0.76, 1.33, 2.29], [3.75, 9.27, 4.88], [3.02, 3.42, 9.08], [9.49, 8.05, 9.58], [5.66, 8.45, 1.42], [8.56, 5.72, 8.03], [6.13, 3.45, 2.77], [10.36, 0.32, 8.21], [2.73, 2.07, 4.17], [1.79, 1.1, 10.18], [1.79, 8.79, 9.25], [7.93, 0.13, 9.18], [5.36, 5.35, 5.47], [9.97, 5.44, 2.97], [0.43, 3.79, 8.81], [0.58, 0.32, 5.0], [1.81, 3.81, 6.44], [3.86, 8.32, 7.41], [1.26, 6.62, 0.65], [6.17, 7.72, 4.13], [3.81, 5.18, 1.2], [2.8, 6.61, 4.91], [0.47, 9.29, 1.26]], "Si": [[5.47, 2.29, 1.49], [5.47, 7.89, 10.22], [3.71, 1.61, 2.78], [1.93, 4.41, 8.07], [8.4, 7.04, 0.12], [7.79, 10.06, 5.98], [8.12, 2.8, 6.75], [0.66, 8.14, 10.38], [9.49, 1.62, 1.74], [2.78, 8.1, 3.9], [7.37, 4.2, 1.59], [2.93, 7.58, 8.64], [6.69, 7.48, 2.43], [6.55, 6.61, 5.39], [7.21, 2.91, 4.13], [0.83, 9.02, 4.7], [9.15, 5.63, 6.42], [1.7, 6.8, 6.23], [5.53, 4.03, 6.52], [9.65, 6.64, 4.22], [3.01, 9.44, 6.45], [3.87, 2.06, 8.04], [9.44, 9.04, 2.29], [9.31, 3.88, 3.58], [7.5, 0.52, 3.74], [9.01, 1.38, 9.06], [0.27, 5.3, 1.28], [3.04, 6.74, 1.09], [5.06, 10.04, 1.91], [3.91, 5.35, 4.51], [6.23, 0.33, 9.55], [10.28, 0.92, 6.5], [1.68, 0.08, 8.81], [0.87, 2.67, 10.15], [6.41, 3.18, 9.11], [3.1, 3.33, 5.34], [1.09, 1.61, 3.91], [6.87, 6.08, 8.27], [0.34, 3.11, 6.04], [9.01, 9.27, 8.4], [9.24, 4.48, 9.04], [5.0, 5.02, 2.5], [3.03, 3.85, 0.51], [5.56, 8.63, 7.45], [1.69, 0.21, 1.34], [5.44, 9.25, 4.67]]}}, "density": {"method": "It's an input.", "g_per_cm3": 3.08}, "pressure": {"method": "The static pressure at that density, in r²SCAN+rVV10 by our DFT code.", "known_error": "It was within 1.5 GPa of VASP's in 19 films. It depends on the quench, and isn't a prediction of a deposited film's stress.", "gpa": -2.1}, "thermal_conductivity": {"method": "Calculated by the harmonic theory of Allen and Feldman, in r²SCAN+rVV10 without spin, by our plane-wave PAW DFT code. That relaxed the cell's atoms again at its volume, to 0.003 eV/Å, and found its force constants by perturbation theory, at 500 eV and the k-point (¼, ¼, ¼). They were interpolated to 4×4×4 wavevectors, with the long-ranged forces of the Born charges. A mode's diffusivity sums its couplings to the others by the heat flux, and we gave that sum's delta function a Gaussian's standard deviation of 1.8 meV, which is four spacings of the lower half of the modes. The modes have Bose–Einstein statistics, and the structure is frozen at every temperature. Anharmonicity, the long free paths of sound waves, any electrons' heat and a film's interfaces are left out.", "known_error": "It failed its check, and can read far too low. For 17 films of silicon nitride, silicon and carbon at room temperature, it gave a median 0.7 of the measured value, and 0.4 to 1.0 for eight in ten. It told them apart no better than one constant does. Hydrogenated silicon came out at a third of the measured value, and a bulk diamond-like carbon at under a tenth. Three carbon films read 0.8 to 1.5 at room temperature, and 0.4 to 0.9 at 100 K.", "cautions": ["Some of these results are doubtful; see the notes after them."], "at_300_k_w_per_m_k": 1.53, "along_x_y_and_z_at_300_k_w_per_m_k": [1.48, 1.5, 1.6], "by_temperature_w_per_m_k": {"100 K": 0.545, "150 K": 0.902, "200 K": 1.18, "250 K": 1.38, "300 K": 1.53, "400 K": 1.73, "500 K": 1.84, "600 K": 1.92}, "notes_on_the_results": {"cautions": ["In this cell, halving or doubling the Gaussian changes the value at 100 K by 23%."]}}, "dielectric_response": {"method": "Perturbation theory in r²SCAN+rVV10 by our DFT code, on a shifted 2×2×2 mesh, with the ions' part from the harmonic modes at Γ. One soft mode can dominate that part in a cell.", "known_error": "These weren't checked against measurements, and defect levels in a quenched cell's gap can inflate them. In 16 cells the electronic constant was a median 7% above that of a method in VASP, and the static one 11%.", "electronic_dielectric_constant": 4.69, "static_dielectric_constant": 9.88, "mean_born_charges_e": {"N": -2.6, "Si": 3.16}}, "run_times": ["r²SCAN+rVV10 relaxation, perturbation theory with a field and Allen–Feldman sums in our DFT code (102 atoms): 546 s on 16 vCPUs (AMD EPYC)."]}